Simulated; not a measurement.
{"subject": "A step of wet etching: the Zr–N bond of Zr(OH)₃–NHZr(OH)₃, attacked in water by HF with H₃O⁺, with 3 further water molecules", "context": "The cluster is a free molecule that stands for one site of the oxidised surface of a nitride of Zr, with no lattice to hold it. A metal starts with at most four neighbours here, fewer than it has in many solids, and so may react far more easily than its film. Its levels include its uptake of water, which is taken to be fast, so they aren't like for like with a nonmetal's. It can take up only the case's own few waters, which it shares with any second metal, so it may still have too few. The etchant is met in acidified HF. Clusters and etchants are crossed systematically, so this needn't be a workable etch, and one step's rate isn't a film's etch rate.", "cluster_smiles": "[OH][Zr]([OH])([OH])[NH:2][Zr:1]([OH])([OH])[OH]", "etchant_smiles": "[FH:3].[OH3+]", "numbered_atoms": "1 is the centre, 2 leaves it, and 3 or an atom like it attacks. Protons on N, O, S and halogens are free to move, so the names are of the starting forms.", "total_charge": 1, "method": {"search": "A learned potential (OrbMol-v2), with a correction for the solvent that we fitted to DFT, searched at random for the complexes, intermediates and saddles, with protons passing directly or by way of the other molecules. It kept only paths on which the named etchant breaks the named bond, though a water may bind the centre too, and which leave the cluster's other bonds whole. So an attack by another of the molecules, on another bond or on a capping group may be faster. It also left out structures with a further bridge to a metal, which can be much lower. Most of that search ran on a quicker network that we taught to copy the potential, which then refined the lowest. A second search tried more of the waters on each metal, and other ways of sharing them and their protons, at the minima and saddles of the likelier paths, and a third did so again at those that then seemed to decide the barrier. DFT converged those that seemed clearly lower, and ωB97M-V chose among them. B3LYP-D4 binds each of a metal's ligands about 10 kJ/mol more weakly than ωB97M-V. That, and its liking for H₃O⁺, were then allowed for in choosing those forms, the paths and the side wells. All structures are closed shells, so no path by way of radicals, or of the solid's own electrons and holes, was searched.", "structures_and_vibrations": "B3LYP-D4 in PySCF, in a C-PCM continuum of water with SMD's radii (but at least 2 Å for metals), then converged the lowest candidates, followed each saddle downhill to both its ends by relaxations in short steps, and gave the vibrations, by differences of its forces. Its basis is def2-SVP on H to F, and def2-TZVP on heavier atoms without the main groups' f functions, with diffuse functions on N, chalcogens and halogens. Every structure, vibration and energy here is from DFT or beyond. ", "energies": "Final energies are single points by PySCF, in the def2-TZVPD basis with density fitting, in SMD's continuum of water at 25 °C, with SMD18's radii for Br and I and at least 2 Å for each metal. Elements past Kr have def2's scalar-relativistic core potentials, and there is no other relativity, no spin–orbit coupling and no counterpoise correction. The second continuum is C-PCM, with 1.2 times the van der Waals radii (1.32 Å for H, and at least 2.4 Å for metals) and no surface tensions. The values in a vacuum are on the same structures. There most ions with two or more negative charges don't bind their last electrons, which only the basis holds in. CCSD(T) is a composite estimate of its basis limit in a vacuum, with ωB97M-V's solvation energy added: Hartree–Fock in quadruple zeta, MP2's correlation extrapolated from triple and quadruple zeta (both by PySCF), and Psi4's DLPNO-CCSD(T) less its local MP2 in triple zeta, with its normal cut-offs, but for a tight one on pairs and looser ones on triples. The bases are jun-cc-pV(n+d)Z for H, B to F and Al to Cl, cc-pwCVnZ for the d block, and aug-cc-pwCVnZ less its highest diffuse shell for the heavier p block, with core potentials from Cu on. The d block's outer cores and the heavier p block's d shells are correlated, and other cores are frozen. On 14 small reactions of ours, the local approximation was 0.014 eV (0.6% of their mean size) from canonical CCSD(T) on average, and at most 0.04 eV (3%), and bound every complex a little too weakly.", "charges_and_bond_orders": "Charges, Wiberg's bond orders (both in intrinsic atomic orbitals) and frontier levels are ωB97M-V's in SMD. Atoms are numbered by their lines in that point's own structure, and angles are in degrees.", "free_energies": "A free energy adds to each method's energy the zero-point and thermal terms of a rigid rotor and harmonic oscillator, with Grimme's free-rotor entropy for soft modes, at 1 mol/L. Each state is the lowest arrangement that was found for it, with no symmetry number or entropy of conformers, so values are for one bond. Changes of conformer and of hydrogen bonds, the moves of protons away from an intermediate's centre or within the reactants' and products' complexes, and a metal's uptake of water are all taken to be fast.", "barriers_and_rates": "The barrier is the largest rise in free energy along the path, from the separate reactants, their complex, or any intermediate that is reached before that rise's top. B3LYP-D4, with estimated thermal terms, judges which minima off the path are so reached. But where such a minimum seemed deep enough to raise the barrier, and its way in lay within about 30 kJ/mol of that top, ωB97M-V at 25 °C settles it for all methods. Every method's barrier is along the path that is lowest by ωB97M-V, which needn't be its own lowest. Rates are Eyring's, with no tunnelling or recrossing. The continuum is that of pure water at 25 °C at every temperature, which is a rough stand-in for a hot or concentrated bath, and its own entropy is counted in the energy. Bringing molecules together costs a gas's entropy here, so a barrier from the separate reactants probably grows too fast with temperature, by roughly 15 kJ/mol in 100 K, and these rates give no reliable activation energy."}, "known_errors": "These calculations missed their check against measurements, in every method. On 31 measured rates of molecules in water, ωB97M-V's barriers are 13 kJ/mol (17%) off on average, which is over a hundredfold in rate. It orders 49 of 53 clearly different pairs of molecules' rates rightly, but its differences are about as far off as the measured ones are large. Against 19 etch rates of Si, Ge and their compounds, each taken as one site's barrier, it's 27 kJ/mol (30%) off, and orders only 16 of 21 clear pairs rightly, so it doesn't predict selectivities. Its 22 activation energies are 30 kJ/mol (51%) too low on average. No molecule tested an oxidation, fluoride's attack on Si, or any bond of Si or Ge but Si–O, and nothing tested HfO₂, ZrO₂, a low-k film or any III–V compound but AlN. For metals, ωB97M-V's barriers are 15 kJ/mol (29%) too low on average for eight exchanges on dissolved Al and Ga. Against nine etch rates of metals' oxides they are 44 (54%) too low, and order only 8 of 14 clear pairs rightly. In our own tests, three new searches in place of the one, with an earlier and less thorough way of following them up, moved 102 barriers by 4 kJ/mol (6%) on average, 13 of them by over 10, and by at most 26. Converging and vibrating the structures again in a triple-zeta basis on every atom moved 21 smaller cases' barriers by 1.2 kJ/mol (1.4%) on average, and by at most 4. The forces leave out the grid's response. Adding it, on a finer grid, moved 34 structures' free energies by 0.3 kJ/mol on average (0.4% of a typical barrier), and by at most 3.", "separate_reactants": {"about": "The zero of every level is the cluster alone at 1 mol/L, and the etchant together with its waters at 1 mol/L, each in the continuum. That leaves out the coming together of HF and H₃O⁺ from a dilute bath, whose free energy is +21 kJ/mol by ωB97M-V at 1 mol/L, from three waters round each. The cluster's form has NH₂(Zr)(Zr) and O(Zr) in place of the named form's NH(Zr)(Zr) and OH(Zr), since none was found that is clearly lower by ωB97M-V. Its metal has taken up no more water there, so the other levels include any that it then binds.", "cluster": {"centre": "Zr6", "centre's_charge": 1.72, "centre's_neighbours": [{"atoms": "Zr6–N5", "group": "NH₂(Zr), which leaves", "length_ang": 2.279, "bond_order": 0.47, "charge": -0.98, "hydrogen_bonds_accepted": 0}, {"atoms": "Zr6–O7", "group": "OH", "length_ang": 2.017, "bond_order": 0.82, "charge": -0.89, "hydrogen_bonds_accepted": 0, "angle_from_the_leaving_atom": 110}, {"atoms": "Zr6–O8", "group": "O", "length_ang": 1.844, "bond_order": 1.51, "charge": -0.93, "hydrogen_bonds_accepted": 1, "angle_from_the_leaving_atom": 101}, {"atoms": "Zr6–O9", "group": "OH", "length_ang": 2.02, "bond_order": 0.82, "charge": -0.89, "hydrogen_bonds_accepted": 0, "angle_from_the_leaving_atom": 112}], "highest_filled_eV": -10.32, "lowest_empty_eV": 0.493}, "etchant_with_its_waters": {"molecules": "HF + H₃O⁺ + 3 H₂O", "highest_filled_eV": -12.274, "imaginary_modes_counted_as_real_per_cm": ["30i"]}}, "mechanism": "binding first: the metal takes a new group, beside its waters or in place of one, and the bond breaks afterwards", "lowest_path_found": [{"point": "the reactants' complex", "molecules": "Zr₂H₁₇NO₁₀²⁺ + F⁻", "free_energy_at_25_C_kJ_per_mol": {"ωB97M-V": -206.7, "PBE0-D3(BJ)": -172.2, "r²SCAN-D4": -189.7, "LC-ωPBE-D3(BJ)": -203.8, "ωB97M-V in C-PCM": -262.7}, "energy_without_thermal_terms_by_ωB97M-V_kJ_per_mol": -282.0, "centre": "Zr6", "centre's_charge": 1.75, "centre's_neighbours": [{"atoms": "Zr6–N5", "group": "NH₂(Zr), which leaves", "length_ang": 2.234, "bond_order": 0.54, "charge": -0.96, "hydrogen_bonds_accepted": 0}, {"atoms": "Zr6–O7", "group": "OH", "length_ang": 2.047, "bond_order": 0.7, "charge": -0.83, "hydrogen_bonds_accepted": 1, "angle_from_the_leaving_atom": 102}, {"atoms": "Zr6–O8", "group": "OH", "length_ang": 2.052, "bond_order": 0.72, "charge": -0.83, "hydrogen_bonds_accepted": 1, "angle_from_the_leaving_atom": 83}, {"atoms": "Zr6–O9", "group": "OH₂", "length_ang": 2.329, "bond_order": 0.3, "charge": -0.69, "hydrogen_bonds_accepted": 0, "angle_from_the_leaving_atom": 177}, {"atoms": "Zr6–O12", "group": "OH₂", "length_ang": 2.269, "bond_order": 0.36, "charge": -0.73, "hydrogen_bonds_accepted": 0, "angle_from_the_leaving_atom": 82}, {"atoms": "Zr6–O13", "group": "OH", "length_ang": 1.985, "bond_order": 0.92, "charge": -0.83, "hydrogen_bonds_accepted": 0, "angle_from_the_leaving_atom": 101}]}, {"point": "saddle 1", "what": "Between the two ends of its descents, Zr6–F10 forms.", "unstable_mode_per_cm": "76i", "that_mode_mostly_changes": ["Zr6–F10"], "free_energy_at_25_C_kJ_per_mol": {"ωB97M-V": -174.5, "PBE0-D3(BJ)": -134.8, "r²SCAN-D4": -157.6, "LC-ωPBE-D3(BJ)": -167.3, "ωB97M-V in C-PCM": -226.0}, "energy_without_thermal_terms_by_ωB97M-V_kJ_per_mol": -263.5, "centre": "Zr6", "centre's_charge": 1.76, "centre's_neighbours": [{"atoms": "Zr6–N5", "group": "NH₂(Zr), which leaves", "length_ang": 2.279, "bond_order": 0.49, "charge": -0.97, "hydrogen_bonds_accepted": 0}, {"atoms": "Zr6–O7", "group": "OH", "length_ang": 1.993, "bond_order": 0.9, "charge": -0.84, "hydrogen_bonds_accepted": 0, "angle_from_the_leaving_atom": 86}, {"atoms": "Zr6–O9", "group": "OH₂", "length_ang": 2.25, "bond_order": 0.36, "charge": -0.72, "hydrogen_bonds_accepted": 0, "angle_from_the_leaving_atom": 91}, {"atoms": "Zr6–F10", "group": "F", "length_ang": 2.944, "bond_order": 0.09, "charge": -0.69, "hydrogen_bonds_accepted": 2, "angle_from_the_leaving_atom": 67}, {"atoms": "Zr6–O11", "group": "OH₂", "length_ang": 2.264, "bond_order": 0.36, "charge": -0.72, "hydrogen_bonds_accepted": 0, "angle_from_the_leaving_atom": 121}, {"atoms": "Zr6–O12", "group": "OH₂", "length_ang": 2.25, "bond_order": 0.4, "charge": -0.7, "hydrogen_bonds_accepted": 0, "angle_from_the_leaving_atom": 72}, {"atoms": "Zr6–O14", "group": "OH", "length_ang": 1.98, "bond_order": 0.95, "charge": -0.81, "hydrogen_bonds_accepted": 0, "angle_from_the_leaving_atom": 148}]}, {"point": "intermediate 1", "what": "an intermediate with the bond whole, and a new group other than water on the metal", "molecules": "Zr₂H₁₅NO₉F⁺ + H₂O", "free_energy_at_25_C_kJ_per_mol": {"ωB97M-V": -249.1, "PBE0-D3(BJ)": -210.8, "r²SCAN-D4": -227.4, "LC-ωPBE-D3(BJ)": -244.0, "ωB97M-V in C-PCM": -312.8}, "energy_without_thermal_terms_by_ωB97M-V_kJ_per_mol": -324.7, "centre": "Zr6", "centre's_charge": 1.78, "centre's_neighbours": [{"atoms": "Zr6–N5", "group": "NH₂(Zr), which leaves", "length_ang": 2.297, "bond_order": 0.44, "charge": -0.97, "hydrogen_bonds_accepted": 0}, {"atoms": "Zr6–O7", "group": "OH", "length_ang": 2.017, "bond_order": 0.79, "charge": -0.83, "hydrogen_bonds_accepted": 1, "angle_from_the_leaving_atom": 93}, {"atoms": "Zr6–O8", "group": "OH", "length_ang": 1.978, "bond_order": 0.95, "charge": -0.81, "hydrogen_bonds_accepted": 0, "angle_from_the_leaving_atom": 161}, {"atoms": "Zr6–O9", "group": "OH₂", "length_ang": 2.281, "bond_order": 0.33, "charge": -0.74, "hydrogen_bonds_accepted": 0, "angle_from_the_leaving_atom": 89}, {"atoms": "Zr6–F10", "group": "F", "length_ang": 1.992, "bond_order": 0.68, "charge": -0.58, "hydrogen_bonds_accepted": 0, "angle_from_the_leaving_atom": 86}, {"atoms": "Zr6–O12", "group": "OH₂", "length_ang": 2.284, "bond_order": 0.34, "charge": -0.72, "hydrogen_bonds_accepted": 0, "angle_from_the_leaving_atom": 76}]}, {"point": "saddle 2", "what": "Between the two ends of its descents, Zr6–N5 breaks, H19 moves from O7 to N5 and H25 moves from O3 to O13.", "unstable_mode_per_cm": "153i", "that_mode_mostly_changes": ["N5–H19"], "free_energy_at_25_C_kJ_per_mol": {"ωB97M-V": -197.3, "PBE0-D3(BJ)": -151.1, "r²SCAN-D4": -176.4, "LC-ωPBE-D3(BJ)": -185.6, "ωB97M-V in C-PCM": -255.5}, "energy_without_thermal_terms_by_ωB97M-V_kJ_per_mol": -270.6, "centre": "Zr6", "centre's_charge": 1.77, "centre's_neighbours": [{"atoms": "Zr6–N5", "group": "NH₂(Zr), which leaves", "length_ang": 3.012, "bond_order": 0.12, "charge": -0.98, "hydrogen_bonds_accepted": 1}, {"atoms": "Zr6–O7", "group": "OH₂", "length_ang": 2.348, "bond_order": 0.29, "charge": -0.7, "hydrogen_bonds_accepted": 0, "angle_from_the_leaving_atom": 62}, {"atoms": "Zr6–O8", "group": "OH₂", "length_ang": 2.361, "bond_order": 0.29, "charge": -0.7, "hydrogen_bonds_accepted": 0, "angle_from_the_leaving_atom": 130}, {"atoms": "Zr6–O9", "group": "OH", "length_ang": 2.06, "bond_order": 0.69, "charge": -0.83, "hydrogen_bonds_accepted": 1, "angle_from_the_leaving_atom": 67}, {"atoms": "Zr6–F10", "group": "F", "length_ang": 2.01, "bond_order": 0.64, "charge": -0.6, "hydrogen_bonds_accepted": 0, "angle_from_the_leaving_atom": 75}, {"atoms": "Zr6–O12", "group": "OH", "length_ang": 1.993, "bond_order": 0.91, "charge": -0.83, "hydrogen_bonds_accepted": 0, "angle_from_the_leaving_atom": 152}, {"atoms": "Zr6–O13", "group": "OH", "length_ang": 2.091, "bond_order": 0.61, "charge": -0.86, "hydrogen_bonds_accepted": 1, "angle_from_the_leaving_atom": 90}], "other_changing_bonds": [{"atoms": "O3–H25", "length_ang": 1.034, "bond_order": 0.63}, {"atoms": "N5–H19", "length_ang": 1.993, "bond_order": 0.05}, {"atoms": "O13–H25", "length_ang": 1.504, "bond_order": 0.2}]}, {"point": "the products' complex", "molecules": "ZrH₁₀NO₅⁺ + ZrH₇O₅F", "free_energy_at_25_C_kJ_per_mol": {"ωB97M-V": -321.9, "PBE0-D3(BJ)": -278.9, "r²SCAN-D4": -301.0, "LC-ωPBE-D3(BJ)": -317.7, "ωB97M-V in C-PCM": -398.1}, "energy_without_thermal_terms_by_ωB97M-V_kJ_per_mol": -383.3, "centre": "Zr6", "centre's_charge": 1.75, "centre's_neighbours": [{"atoms": "Zr6–N5", "group": "NH₃(Zr), which leaves", "length_ang": 6.259, "bond_order": 0, "charge": -0.81, "hydrogen_bonds_accepted": 0}, {"atoms": "Zr6–O7", "group": "OH₂", "length_ang": 2.273, "bond_order": 0.34, "charge": -0.73, "hydrogen_bonds_accepted": 0}, {"atoms": "Zr6–O8", "group": "OH", "length_ang": 2.066, "bond_order": 0.66, "charge": -0.85, "hydrogen_bonds_accepted": 1}, {"atoms": "Zr6–O9", "group": "OH", "length_ang": 2.046, "bond_order": 0.72, "charge": -0.82, "hydrogen_bonds_accepted": 1}, {"atoms": "Zr6–F10", "group": "F", "length_ang": 2.01, "bond_order": 0.63, "charge": -0.6, "hydrogen_bonds_accepted": 0}, {"atoms": "Zr6–O12", "group": "OH", "length_ang": 1.955, "bond_order": 0.98, "charge": -0.81, "hydrogen_bonds_accepted": 0}, {"atoms": "Zr6–O13", "group": "OH₂", "length_ang": 2.344, "bond_order": 0.28, "charge": -0.7, "hydrogen_bonds_accepted": 0}], "imaginary_modes_counted_as_real_per_cm": ["14i"]}], "barrier": {"at_25_C_kJ_per_mol": {"ωB97M-V": 51.8, "PBE0-D3(BJ)": 59.6, "r²SCAN-D4": 51.1, "LC-ωPBE-D3(BJ)": 58.5, "ωB97M-V in C-PCM": 57.4}, "range_over_the_methods_kJ_per_mol": 8.5, "that_range_as_percent_of_ωB97M-V's_barrier": 16, "by_ωB97M-V_it_runs": "from intermediate 1 to saddle 2", "its_parts_by_ωB97M-V_kJ_per_mol": {"energy_in_a_vacuum": 87.1, "the_continuum": -33.1, "zero_point_energy": -2.7, "thermal_enthalpy": -0.4, "minus_T_times_entropy": 0.8}, "the_same_rise_by_the_structures'_B3LYP-D4_kJ_per_mol": 66.5}, "rates": [{"celsius": 25, "barrier_by_ωB97M-V_kJ_per_mol": 51.8, "log10_of_the_rate_per_second_with_1_mol_per_L_of_etchant_with_its_parts_together": {"ωB97M-V": 3.7, "PBE0-D3(BJ)": 2.3, "r²SCAN-D4": 3.8, "LC-ωPBE-D3(BJ)": 2.6, "ωB97M-V in C-PCM": 2.7}}, {"celsius": 80, "barrier_by_ωB97M-V_kJ_per_mol": 51.7, "log10_of_the_rate_per_second_with_1_mol_per_L_of_etchant_with_its_parts_together": {"ωB97M-V": 5.2, "PBE0-D3(BJ)": 4.1, "r²SCAN-D4": 5.3, "LC-ωPBE-D3(BJ)": 4.2, "ωB97M-V in C-PCM": 4.4}}], "net_reaction": {"about": "That bond's reaction with the neutral reagent, between separate molecules in the continuum with no explicit water, each at 1 mol/L but for water, which is pure. The form of [OH][Zr]([OH])([OH])[NH][Zr]([OH])([OH])[OH] that is used has NH₂(Zr)(Zr) and O(Zr) in place of the named form's NH(Zr)(Zr) and OH(Zr), since none was found that is clearly lower by ωB97M-V. The form of [NH2][Zr]([OH])([OH])[OH] that is used has NH₃(Zr) and O(Zr) in place of the named form's NH₂(Zr) and OH(Zr), since none was found that is clearly lower by ωB97M-V. Against eight measured equilibria, ωB97M-V's net reactions are 28 kJ/mol (109%) too favourable for the four in which HF replaces a borate's OH, and 6 (47%) off on average for the rest. Against the NBS tables (Wagman et al., J. Phys. Chem. Ref. Data 11, Suppl. 2, 1982), ωB97M-V in SMD hydrates a lone HF 14 kJ/mol (43%) too weakly, and a water 4 kJ/mol (16%) too strongly, which by itself makes the side with HF too high.", "smiles": "F + [OH][Zr]([OH])([OH])[NH][Zr]([OH])([OH])[OH] >> [NH2][Zr]([OH])([OH])[OH] + [OH][Zr]([OH])([OH])[F]", "free_energy_at_25_C_kJ_per_mol": {"ωB97M-V": -130.4, "PBE0-D3(BJ)": -124.3, "r²SCAN-D4": -131.0, "LC-ωPBE-D3(BJ)": -132.1, "CCSD(T)": -128.6, "ωB97M-V in C-PCM": -132.8}, "energy_without_thermal_terms_by_ωB97M-V_kJ_per_mol": -114.0}, "starts_in_the_search": 10872, "series": ["M(OH)₃–NHM(OH)₃, in which what changes is the element M", "Zr(OH)₃–NHZr(OH)₃ with each etchant"], "structures_ang": {"the separate cluster": ["O -0.404 -3.566 0.684", "Zr -0.203 -1.838 -0.260", "O 1.083 -1.861 -1.751", "O -1.962 -1.108 -0.717", "N 0.526 -0.231 1.050", "Zr 0.048 1.862 0.284", "O 1.466 2.462 -1.020", "O -1.546 1.562 -0.593", "O -0.195 3.187 1.789", "H 0.190 -4.330 0.630", "H 1.026 -1.439 -2.622", "H 0.091 -0.322 1.978", "H 1.539 -0.306 1.209", "H 1.348 2.499 -1.980", "H -1.959 -0.107 -0.762", "H -1.048 3.538 2.081"], "the reactants' complex": ["O -0.894 -2.005 0.472", "Zr -1.699 -0.852 -1.315", "O -2.714 0.232 -2.618", "O -3.006 -0.207 0.297", "N -0.349 0.916 -0.758", "Zr 1.487 0.785 0.508", "O 1.098 -0.883 1.629", "O 2.253 -0.198 -1.122", "O 3.456 0.598 1.739", "F -2.074 0.486 2.401", "O 0.236 -1.270 -2.332", "O 0.091 1.679 2.057", "O 2.186 2.634 0.326", "O -2.254 -2.635 -1.985", "H -0.692 -2.937 0.298", "H -2.973 1.160 -2.694", "H -3.700 0.429 0.063", "H -0.050 1.305 -1.660", "H 1.117 -0.948 2.594", "H 2.845 0.240 -1.753", "H 3.789 -0.272 2.012", "H -0.111 -1.620 0.996", "H -0.992 1.612 -0.367", "H 1.094 -0.905 -1.919", "H 0.407 -2.172 -2.643", "H -0.107 2.625 1.974", "H -0.798 1.201 2.227", "H -2.600 0.091 1.245", "H 2.586 3.282 0.920", "H 4.231 1.141 1.522", "H -1.864 -3.510 -2.115"], "saddle 1": ["O -1.953 -1.255 -0.857", "Zr 0.196 -1.888 -0.628", "O 0.073 -3.706 -1.410", "O 2.138 -1.665 -0.014", "N -0.067 -0.330 1.015", "Zr 0.322 1.894 0.702", "O -0.458 2.145 2.518", "O -0.544 -3.124 1.205", "O 0.403 1.623 -1.530", "F -2.380 1.061 -0.119", "O -1.288 3.247 -0.136", "O 2.311 0.842 0.648", "O 0.543 -0.821 -2.339", "O 1.564 3.427 0.865", "H -2.378 -1.439 -1.710", "H -0.204 -4.586 -1.122", "H 2.861 -2.085 -0.504", "H 0.522 -0.621 1.803", "H -1.197 1.668 2.921", "H -0.888 -4.025 1.101", "H -0.221 2.120 -2.081", "H -2.181 -0.284 -0.599", "H -1.023 -0.350 1.382", "H -1.998 2.530 -0.220", "H -1.623 3.931 0.466", "H 3.086 1.311 0.305", "H -0.959 -2.754 2.001", "H 0.470 0.685 -1.922", "H -0.014 -0.940 -3.123", "H 2.373 -0.130 0.369", "H 2.515 3.519 1.012"], "intermediate 1": ["O -2.431 -0.810 -0.307", "Zr -0.985 0.658 -1.296", "O 0.032 -1.084 -1.636", "O -2.576 1.836 -1.449", "N -0.398 1.044 0.824", "Zr 1.500 0.304 1.885", "O 0.481 -1.081 2.938", "O 3.411 0.033 2.314", "O 1.742 -1.297 0.278", "F 1.257 1.844 3.125", "O 0.557 1.905 -1.774", "O 2.283 1.600 0.174", "O -1.357 -2.441 1.458", "O -1.621 0.192 -3.484", "H -3.230 -0.439 0.100", "H -1.026 -0.289 -4.083", "H -3.460 1.775 -1.835", "H -0.365 2.065 0.925", "H 0.829 -1.650 3.640", "H 4.315 0.152 1.997", "H 1.774 -2.206 0.616", "H -0.311 -1.915 -1.991", "H -1.155 0.742 1.447", "H 0.428 2.849 -1.948", "H 1.086 -1.296 -0.497", "H -0.677 -1.961 2.002", "H 3.190 1.462 -0.137", "H -0.869 -3.149 1.011", "H -2.037 -1.456 0.360", "H -2.088 0.852 -4.021", "H 1.701 1.758 -0.635"], "saddle 2": ["O 2.738 1.535 -0.921", "Zr 2.214 -0.257 -0.237", "O 0.699 -0.274 -1.904", "O 3.901 -0.729 0.698", "N 1.008 0.535 1.326", "Zr -1.972 0.310 0.944", "O -0.883 2.185 0.043", "O -3.534 1.958 0.300", "O -1.106 -1.415 1.665", "F -1.734 1.415 2.606", "O 0.984 -2.069 0.327", "O -3.717 -0.597 1.268", "O -1.694 -0.200 -1.064", "O 3.019 -1.812 -1.769", "H 2.219 2.176 -1.426", "H 3.964 -2.031 -1.817", "H 4.652 -1.317 0.546", "H 0.735 -0.074 2.101", "H 0.033 1.915 0.270", "H -4.398 2.005 0.740", "H -1.674 -2.147 1.946", "H 0.811 0.384 -2.607", "H 1.326 1.410 1.751", "H 0.123 -1.904 0.850", "H -0.289 -0.236 -1.600", "H -0.915 2.235 -0.926", "H -4.607 -0.285 1.054", "H -2.144 -1.007 -1.359", "H -3.217 2.873 0.228", "H 2.668 -1.858 -2.672", "H 0.791 -2.725 -0.360"], "the products' complex": ["O 3.765 -0.764 -0.760", "Zr 2.210 -0.640 0.484", "O 0.830 -1.932 -0.320", "O 1.471 0.921 -0.965", "N 3.219 1.253 1.534", "Zr -2.546 0.505 -0.784", "O -1.193 -1.087 -1.678", "O -1.915 -0.359 0.983", "O -0.953 1.761 -1.049", "F -3.290 0.426 -2.649", "O 2.886 -1.750 1.940", "O -3.776 1.847 -0.070", "O -4.138 -1.208 -0.621", "O 0.491 0.235 1.643", "H 3.933 -0.291 -1.586", "H 0.602 -2.761 0.125", "H 1.860 0.997 -1.849", "H 2.922 1.395 2.504", "H -0.385 -1.432 -1.165", "H 3.032 2.130 1.040", "H -1.024 2.707 -0.861", "H -0.472 -0.005 1.384", "H 4.237 1.145 1.559", "H -2.062 -1.286 1.219", "H 0.514 1.271 -1.009", "H -0.967 -1.083 -2.620", "H -4.381 2.547 0.194", "H -4.441 -1.647 -1.433", "H -4.032 -1.908 0.043", "H 0.471 1.144 1.977", "H 3.133 -2.130 2.790"]}, "run_times": ["search by a learned potential (OrbMol-v2) plus a model of solvation (31 atoms): 592 s on 32 vCPUs (Intel Xeon).", "convergence of saddles, with the descents to their ends, by B3LYP-D4 in C-PCM water, in PySCF, 5 runs (31 atoms): 559 to 1,945 s each on 16 vCPUs (AMD EPYC, Intel Xeon).", "relaxation of the lowest candidates by B3LYP-D4 in C-PCM water, in PySCF, 6 runs (31 atoms): 714 to 853 s each on 16 vCPUs (AMD EPYC).", "search by a learned potential (OrbMol-v2) plus a model of solvation, 9 runs (10 to 31 atoms): 28 to 1,803 s each on 16 vCPUs (AMD EPYC, Intel Xeon).", "vibrations by B3LYP-D4 in C-PCM water, in PySCF, 5 runs (31 atoms): 1,238 to 1,654 s each on 32 vCPUs (AMD EPYC, Intel Xeon).", "def2-TZVPD single points in PySCF, in four functionals in SMD water, and in ωB97M-V also in C-PCM and a vacuum, 11 runs (31 atoms): 1,018 to 1,388 s each on 8 vCPUs (AMD EPYC, Intel Xeon).", "relaxation of the lowest candidates by B3LYP-D4 in C-PCM water, in PySCF, 2 runs (16 atoms): 398 to 1,975 s each on 8 vCPUs (AMD EPYC).", "vibrations by B3LYP-D4 in C-PCM water, in PySCF, 2 runs (16 atoms): 328 to 450 s each on 16 vCPUs (AMD EPYC, Intel Xeon).", "def2-TZVPD single points in PySCF, in four functionals in SMD water, and in ωB97M-V also in C-PCM and a vacuum, 6 runs (2 to 16 atoms): 11 to 587 s each on 4 vCPUs (AMD EPYC).", "relaxation of the lowest candidates by B3LYP-D4 in C-PCM water, in PySCF, 8 runs (2 to 15 atoms): 12 to 165 s each on 4 vCPUs (AMD EPYC, Intel Xeon).", "vibrations by B3LYP-D4 in C-PCM water, in PySCF, 4 runs (2 to 15 atoms): 7 to 311 s each on 4 vCPUs (AMD EPYC).", "search by a learned potential (OrbMol-v2) plus a model of solvation, 3 runs (2 to 10 atoms): 11 to 240 s each on 4 vCPUs (AMD EPYC)."]}